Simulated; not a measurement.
{"formula": "La2Ti3VO10", "space_group": "I-4m2", "property": "surface energy and work function", "of": {"face": "(1 0 1)", "terminations": ["TiO, with O at 0.33 Å and O at 0.75 Å beneath it as cut", "O, with TiO at 0.31 Å, O at 0.61 Å, TiO at 0.94 Å and VO at 1.26 Å beneath it as cut"]}, "method": {"name": "r²SCAN on a slab", "program": "dft", "known_error": "In our r²SCAN tests on four faces of Fe and Ni, work functions were 0.25 to 1.0 eV too low, and Fe's mean surface energy matched measurement; other magnets' are untested."}, "notes": ["The slab was started in the crystal's magnetic order, and no other was tried at the face.", "The surface stress is rough: in our test on one face of a metal, it went from 0.8 to 1.9 N/m with the mesh and the thickness.", "The moments are sizes, for each element's outermost atoms, however deep those lie. Each is within a sphere whose radius is about 0.4 of its atom's shortest bond, so a change in that bond at the face changes the value by that alone.", "The cut breaks 16.7 La–O (2.48 to 2.89 Å), 8.3 Ti–O (1.96 to 2.11 Å) and 2.1 V–O (1.96 Å) bonds per nm², for the two new faces together.", "The slab's two sides differ, so its energy and stress are their means, and any pair of numbers is in the order of the terminations.", "In r²SCAN+U (U = 1.4 eV on Ti and 1 eV on V) the crystal is a metal. Here it's relaxed and cut without the U, which our slabs keep only for closed shells, or for magnets with a clear gap. The slab's d or f electrons may still have settled in other orbitals than the crystal's, which isn't checked directly.", "The slab's atoms weren't shaken in DFT, so any distortion that orders the orbitals at the face may have been missed. In our tests with a U on six faces whose ions have a choice of orbitals, shaking lowered two surface energies, by 12 and 23%.", "The slab is bare and stoichiometric. A learned potential (PET-OMat) chose its cut and starting positions, from which r²SCAN relaxed it, with its middle held. A reconstruction may have been missed, and no other thickness was tried.", "The remaining notes are on the crystal's structure and ground state.", "Without a U, r²SCAN can turn an insulating oxide or halide with moments into a metal.", "r²SCAN can give a metal moments that are too large, or that the real one lacks, and can choose the wrong order."], "caution": "The crystal's structure or ground state is in some doubt; see the notes after the results.", "structure": {"cell": {"a": 3.919, "c": 24.162}, "sites": [["La", "4e", 0, 0, 0.4138], ["Ti", "2a", 0, 0, 0], ["Ti", "4e", 0, 0, 0.1666], ["V", "2c", 0, 0.5, 0.25], ["O", "4e", 0, 0, 0.0793], ["O", "4e", 0, 0, 0.2427], ["O", "4f", 0, 0.5, 0.0022], ["O", "4f", 0, 0.5, 0.1613], ["O", "4f", 0, 0.5, 0.6489]], "relaxed_in": "r²SCAN", "starting_structure": "a calculated one from the Alexandria database", "slab": {"atoms": 64, "thickness_A": 15.5, "surface_cell": {"a": 3.92, "b": 12.39, "gamma": 80.9}}}, "values": {"mean_surface_energy_J_per_m2": 1.2, "work_function_eV": [2.44, 3.19], "mean_tensile_surface_stress_averaged_over_directions_N_per_m": 2.0, "outer_atoms_move_out_from_slab_middle_A": [{"O": 0.14, "Ti": 0.02}, {"O": -0.26}], "moment_within_spheres_of_topmost_atoms_μB": [{"V": 1.69}, {"V": 1.53}], "their_moment_within_spheres_in_the_crystal_μB": [{"V": 1.51}, {"V": 1.51}]}, "ground_state": {"method": "r²SCAN", "program": "dft", "energy_above_hull_meV_per_atom": 59, "magnetic_order": "antiferromagnetic"}, "notes_on_the_results": {"notes": ["Another cut of this face gives 1.22 J/m², as the mean of its two sides.", "The remaining notes are on the crystal's structure and ground state.", "A non-collinear magnetic order, of which none was calculated, is likely to be lower.", "In its magnetic order, a distortion shifts atoms by up to 0.04 Å, which is averaged out in the structure that is given."]}, "run_times": {"this_property": ["The learned potential PET-OMat, first guess at the structure, which DFT may not use (32 atoms): 8 s on 4 vCPUs (AMD EPYC).", "The learned potential PET-OMat, screening and relaxations of candidate slabs, 4 runs: from 97 s (at most 96 atoms, 1 face) to 8.4 min (at most 170 atoms, 4 faces) on 16 vCPUs (AMD EPYC), summing to 17 min.", "r²SCAN relaxation in a fixed cell, 4 runs (spin-polarised, cell with vacuum): from 3.4 min (32 atoms, 50 k-points, 7 steps) to 15 min (64 atoms, 30 k-points, 8 steps) on 16 vCPUs, summing to 35 min.", "r²SCAN single point, 7 runs (spin-polarised): from 1.7 min (32 atoms, 98 k-points, cell with vacuum) to 17 min (64 atoms, 70 k-points, cell with vacuum) on 16 vCPUs, summing to 51 min.", "Together these used 28 vCPU-hours.", "These runs were for 4 cuts of its faces together."]}}